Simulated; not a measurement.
{"formula": "LiNb10O18", "space_group": "P2_1/c", "property": "surface energy and work function", "of": {"face": "(0 1 1)", "terminations": ["NbO4, with Nb at 0.46 Å beneath it as cut", "Li2O2, with NbO4 at 0.61 Å beneath it as cut"]}, "method": {"name": "r²SCAN on a slab", "program": "dft", "known_error": "In our r²SCAN tests, work functions were 0.2 eV too low on average and up to 0.7 (37 faces of 16 crystals), and five elements' mean surface energies within 21% of measurement; compounds' are untested."}, "notes": ["The surface stress is rough: in our test on one face of a metal, it went from 0.8 to 1.9 N/m with the mesh and the thickness.", "The cut breaks 12.3 Nb–O (1.94 to 2.21 Å) and 11.3 Li–O (2.74 to 3.05 Å) bonds per nm², for the two new faces together.", "The slab's two sides differ, so its energy and stress are their means, and any pair of numbers is in the order of the terminations.", "The slab is bare and stoichiometric. A learned potential (PET-OMat) chose its cut and starting positions, from which r²SCAN relaxed it, with its middle held. A reconstruction may have been missed, and no other thickness was tried."], "caution": "Some of these results are doubtful; see the notes after them.", "structure": {"cell": {"a": 7.895, "b": 9.393, "c": 10.229, "beta": 110.25}, "sites": [["Li", "2a", 0, 0, 0], ["Nb", "4e", 0.0065, 0.1154, 0.6704], ["Nb", "4e", 0.1762, 0.6259, 0.1252], ["Nb", "4e", 0.1979, 0.1251, 0.4823], ["Nb", "4e", 0.3927, 0.1104, 0.2695], ["Nb", "4e", 0.3856, 0.6388, 0.4414], ["O", "4e", 0.0118, 0.2391, 0.85], ["O", "4e", 0.1913, 0.7449, 0.4637], ["O", "4e", 0.2012, 0.0021, 0.3001], ["O", "4e", 0.1947, 0.5145, 0.3062], ["O", "4e", 0.2038, 0.2461, 0.1455], ["O", "4e", 0.4102, 0.0087, 0.0916], ["O", "4e", 0.3975, 0.5034, 0.1114], ["O", "4e", 0.4126, 0.7292, 0.2793], ["O", "4e", 0.4218, 0.2377, 0.4291]], "relaxed_in": "r²SCAN", "starting_structure": "a calculated one from the Materials Project", "slab": {"atoms": 116, "thickness_A": 13.4, "surface_cell": {"a": 7.89, "b": 13.89, "gamma": 75.2}}}, "values": {"mean_surface_energy_J_per_m2": 1.0, "work_function_eV": [4.04, 4.17], "mean_tensile_surface_stress_averaged_over_directions_N_per_m": 0.1, "outer_atoms_move_out_from_slab_middle_A": [{"Nb": -0.35, "O": {"least": -0.2, "greatest": 0.45}}, {"O": {"least": -0.04, "greatest": 0.74}, "Li": {"least": -0.89, "greatest": -0.71}}]}, "ground_state": {"method": "r²SCAN", "program": "dft", "energy_above_hull_meV_per_atom": 32, "magnetic_order": "none", "kind_of_order_is_decided_in_this_method": false}, "notes_on_the_results": {"notes": ["Relaxing forms new Li–O bonds of 1.87 Å in place of severed ones.", "It moves O atoms by up to 1.7 Å, so the values are of a face that has rearranged, and may no longer end as it was cut.", "Relaxed in a learned potential, the crystal itself gains a little by distorting, which may have lowered this surface energy by up to 0.09 J/m².", "Another cut of this face, which the learned potential puts about as low or lower, wasn't calculated to the end or failed a check.", "The remaining notes are on the crystal's structure and ground state.", "The magnetic order is undecided, since the lowest states are too close to rank with confidence.", "The ground state's Fermi level lies about 0.3 eV above a gap of about 0.4 eV, with 2 electrons between them for every 58 atoms."]}, "run_times": {"this_property": ["The learned potential PET-OMat, first guess at the structure, which DFT may not use (58 atoms): 11 s on 4 vCPUs (Intel Xeon).", "The learned potential PET-OMat, screening and relaxations of candidate slabs, 6 runs: from 9 s (at most 112 atoms) to 21 min (at most 200 atoms, 12 faces) on 16 vCPUs, summing to 27 min.", "r²SCAN relaxation in a fixed cell, 4 runs (116 atoms, cell with vacuum): from 7.8 min (15 k-points, 8 steps) to 14 min (20 k-points, 18 steps) on 16 vCPUs (Intel Xeon), summing to 48 min.", "r²SCAN single point, 7 runs: from 93 s (58 atoms, 280 k-points) to 12 min (116 atoms, 42 k-points, cell with vacuum) on 16 vCPUs, summing to 38 min.", "Together these used 30 vCPU-hours.", "These runs were for 4 cuts of its faces together."]}}